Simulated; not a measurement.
{"formula": "Mg4InSn5", "space_group": "P4/mmm", "property": "surface energy and work function", "of": {"face": "(0 0 1)", "terminations": ["Sn, with Mg at 2.14 Å, Sn at 4.31 Å, Mg at 6.48 Å, Sn at 8.63 Å, Mg at 10.79 Å, Sn at 12.95 Å and Mg at 15.12 Å beneath it as cut", "In, with Sn at 2.60 Å beneath it as cut"]}, "method": {"name": "r²SCAN on a slab", "program": "dft", "known_error": "In our r²SCAN tests, work functions were 0.2 eV too low on average and up to 0.7 (37 faces of 16 crystals), and five elements' mean surface energies within 21% of measurement; compounds' are untested."}, "notes": ["The surface stress is rough: in our test on one face of a metal, it went from 0.8 to 1.9 N/m with the mesh and the thickness.", "The cut breaks 37.0 In–Sn (3.49 Å) bonds per nm², for the two new faces together.", "The slab's two sides differ, so its energy and stress are their means, and any pair of numbers is in the order of the terminations.", "The slab is bare and stoichiometric. A learned potential (PET-OMat) chose its cut and starting positions, from which r²SCAN relaxed it, with its middle held. A reconstruction may have been missed, and no other thickness was tried.", "The values leave out spin–orbit coupling.", "The remaining notes are on the crystal's structure and ground state.", "r²SCAN puts grey tin, the reference for Sn, about 0.1 eV per atom too far below white tin, the metal (against the real difference in Mehl et al., arXiv:2010.07168). So a metal's formation energy can be about 0.1 eV too high for each Sn atom, as our fit to measured intermetallics also finds, with a wide scatter. That changes its energy above the hull only where elemental Sn is a competing phase."], "caution": "Some of these results are doubtful; see the notes after them.", "structure": {"cell": {"a": 3.289, "c": 22.469}, "sites": [["Mg", "2g", 0, 0, 0.2113], ["Mg", "2g", 0, 0, 0.4041], ["In", "1a", 0, 0, 0], ["Sn", "1d", 0.5, 0.5, 0.5], ["Sn", "2h", 0.5, 0.5, 0.1158], ["Sn", "2h", 0.5, 0.5, 0.3077]], "relaxed_in": "r²SCAN", "starting_structure": "a calculated one from the Alexandria database", "slab": {"atoms": 10, "thickness_A": 22.5, "surface_cell": {"a": 3.29, "b": 3.29, "gamma": 90.0}}}, "values": {"mean_surface_energy_J_per_m2": 0.28, "work_function_eV": [4.51, 3.84], "mean_tensile_surface_stress_averaged_over_directions_N_per_m": 0.6, "outer_atoms_move_out_from_slab_middle_A": [{"Sn": -0.01}, {"In": -0.17}]}, "ground_state": {"method": "r²SCAN", "program": "dft", "energy_above_hull_meV_per_atom": 119, "magnetic_order": "none"}, "notes_on_the_results": {"notes": ["The atoms of so soft a crystal can stay where the learned potential left them, with forces under the limit, so the outer atoms' moves are unsure.", "The final run, on a finer mesh than the relaxation's, leaves forces of up to 0.17 eV/Å, so the moves are rough.", "Another cut of this face gives 0.29 J/m²."]}, "run_times": {"this_property": ["The learned potential PET-OMat, first guess at the structure, which DFT may not use (10 atoms): 9 s on 4 vCPUs (AMD EPYC).", "The learned potential PET-OMat, screening and relaxations of candidate slabs, 3 runs (at most 112 atoms): from 28 s (1 face) to 4.2 min (15 faces) on 16 vCPUs (AMD EPYC), summing to 5.8 min.", "r²SCAN relaxation in a fixed cell, 4 runs (cell with vacuum): from 7 s (10 atoms, 121 k-points, 4 steps) to 92 s (40 atoms, 22 k-points, 16 steps) on 16 vCPUs, summing to 3.4 min.", "r²SCAN single point (10 atoms, 289 k-points, cell with vacuum): 92 s on 4 vCPUs (Intel Xeon).", "r²SCAN single point, 7 runs: from 8 s (10 atoms, 867 k-points) to 1.7 min (40 atoms, 51 k-points, cell with vacuum) on 16 vCPUs, summing to 4.6 min.", "Together these used 3.8 vCPU-hours.", "These runs were for 4 cuts of its faces together."]}}